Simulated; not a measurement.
{"formula": "Ba2Cu2O5", "space_group": "Pna2_1", "property": "electric field gradients and quadrupole couplings", "method": {"name": "r²SCAN", "program": "dft", "known_error": "In our tests on 74 crystals, 83 quadrupole couplings of various elements lay typically 10% from the measured ones, and within 25% four times in five, though small ones can be far off."}, "notes": ["The gradients are for atoms at rest. Vzz is the tensor's principal value of largest size. A coupling is the size of eQVzz/h, for the isotope's tabulated quadrupole moment Q (Stone, IAEA, INDC(NDS)-0833, 2021). A site's number counts its element's sites in the structure's order.", "The remaining notes are on the crystal's structure and ground state.", "In our tests on oxides and fluorides of Cu or Ag that is beyond divalent, the gap in r²SCAN was typically 45 to 65% narrower than HSE06's, which may itself be too wide."], "caution": "The crystal's structure or ground state is in some doubt; see the notes after the results.", "values": {"sites": {"Ba1": {"Vzz_1e21_V_per_m2": 9.07, "asymmetry": 0.7, "isotope": "137Ba", "quadrupole_coupling_size_MHz": 51.8, "highest_NQR_line_MHz": 27.9}, "Ba2": {"Vzz_1e21_V_per_m2": -11.4, "asymmetry": 0.71, "isotope": "137Ba", "quadrupole_coupling_size_MHz": 65.3, "highest_NQR_line_MHz": 35.2}, "Cu1": {"Vzz_1e21_V_per_m2": -8.82, "asymmetry": 0.28, "Vzz_axis": "at 90° to its shortest bond (to O)", "isotope": "63Cu", "quadrupole_coupling_size_MHz": 46.9, "highest_NQR_line_MHz": 23.8}, "Cu2": {"Vzz_1e21_V_per_m2": -8.84, "asymmetry": 0.26, "Vzz_axis": "at 89° to its shortest bond (to O)", "isotope": "63Cu", "quadrupole_coupling_size_MHz": 47.0, "highest_NQR_line_MHz": 23.8}, "O1": {"Vzz_1e21_V_per_m2": 12.4, "asymmetry": 0.31, "isotope": "17O", "quadrupole_coupling_size_MHz": 7.65, "highest_NQR_line_MHz": 2.25}, "O2": {"Vzz_1e21_V_per_m2": -10.2, "asymmetry": 0.31, "isotope": "17O", "quadrupole_coupling_size_MHz": 6.32, "highest_NQR_line_MHz": 1.86}, "O3": {"Vzz_1e21_V_per_m2": -13.6, "asymmetry": 0.59, "isotope": "17O", "quadrupole_coupling_size_MHz": 8.42, "highest_NQR_line_MHz": 2.38}, "O4": {"Vzz_1e21_V_per_m2": -10.2, "asymmetry": 0.3, "isotope": "17O", "quadrupole_coupling_size_MHz": 6.29, "highest_NQR_line_MHz": 1.86}, "O5": {"Vzz_1e21_V_per_m2": 12.4, "asymmetry": 0.28, "isotope": "17O", "quadrupole_coupling_size_MHz": 7.65, "highest_NQR_line_MHz": 2.26}}}, "structure": {"cell": {"a": 10.596, "b": 4.125, "c": 13.91}, "sites": [["Ba", "4a", 0.0434, 0.1818, 0], ["Ba", "4a", 0.2088, 0.171, 0.3227], ["Cu", "4a", 0.0126, 0.3406, 0.708], ["Cu", "4a", 0.2346, 0.1569, 0.6188], ["O", "4a", 0.044, 0.6642, 0.331], ["O", "4a", 0.0819, 0.3274, 0.5865], ["O", "4a", 0.1255, 0.4425, 0.1624], ["O", "4a", 0.164, 0.1617, 0.7405], ["O", "4a", 0.2085, 0.672, 0.9964]], "relaxed_in": "r²SCAN", "starting_structure": "a calculated one from the Materials Project"}, "ground_state": {"method": "r²SCAN", "program": "dft", "energy_above_hull_meV_per_atom": 28, "magnetic_order": "none"}, "notes_on_the_results": {"notes": ["By Löwdin's projections, Cu1's d orbitals hold 9.15 electrons, and dxy + dx²−y² − (dxz + dyz)/2 − dz² is −0.66, with z along the axis of Vzz; Cu2's d orbitals hold 9.15 electrons, and dxy + dx²−y² − (dxz + dyz)/2 − dz² is −0.66, with z along the axis of Vzz. These counts move charge from anions to cations, so they compare only between sites with like neighbours, and to about 0.03 electron. A positive imbalance makes Vzz more positive, but uneven p orbitals, which aren't counted, often outweigh it.", "The remaining notes are on the crystal's structure and ground state.", "Learned potentials relaxed some other structures of this formula and put them higher, and DFT didn't calculate them, so one may still be lower."]}, "run_times": {"this_property": ["r²SCAN single point with electric field gradients (36 atoms, 72 k-points): 33 s on 16 vCPUs (AMD EPYC).", "r²SCAN single point (36 atoms, 72 k-points): 51 s on 16 vCPUs (AMD EPYC).", "Together these used 22 vCPU-minutes."]}}